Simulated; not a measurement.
{"series": "Ions by the loss of CO from Fe(CO)2X2, in the gas", "what_changes": "the ligand X", "about": "These values are gathered from the members' own records, and the series may have further members that aren't given here. A pair of members is compared in the methods that have both. The methods disagree on it if two put it in opposite orders, each by more than any stated margin, and it's otherwise too close to tell if one is within that margin. Signs are counted likewise. A percentage is null where the mean size is within the margin. Agreement between methods doesn't show that they're right.", "quantities": [{"quantity": "the threshold at 0 K of dissociative ionisation, in eV", "methods_and_checks": ["A threshold is the least energy that an electron has to bring for the parts at rest, with no barrier or resonance calculated, and a negative one means that the step gives out energy. Single points in PySCF, in a triple-zeta basis with diffuse functions (quadruple zeta for CCSD(T)), on ωB97X-D3(BJ) structures, with a shared spin–orbit shift and, unless the value is vertical, zero-point energy. A member may never have been made. Each ion has the lowest form that any start reached. Other isomers weren't searched for, and may lie lower. The check that follows covers only the members that are marked as within it. On 16 measured thresholds of dissociative ionisation (of halomethanes, three hydrides and three carbonyls), ωB97M-V is off by a mean of 0.25 eV (2.1%), which passes the limit of 3% that was set beforehand, as do its trends."], "members": [{"member": "e⁻ + FeH2(CO)2 → FeH2(CO)⁺ (rearranged) + CO + 2 e⁻ (X = H)", "note": "FeH2(CO)⁺ has 1 new H–H contact at a bonding distance (0.78 Å). So this value isn't comparable with an intact ion's. ωB97M-V is 0.38 eV from CCSD(T) for this value, so the main value is unsure. CCSD(T) is unsure, since its triples move it by 0.66 eV for this value.", "ωB97M-V": 7.65, "PBE0-D3(BJ)": 7.98, "r²SCAN-D4": 8.6, "B2GP-PLYP-D3(BJ)": 7.78, "CCSD(T)": 8.03}, {"member": "e⁻ + FeF2(CO)2 → FeF2(CO)⁺ + CO + 2 e⁻ (X = F)", "ωB97M-V": 10.41, "PBE0-D3(BJ)": 10.32, "r²SCAN-D4": 10.26, "B2GP-PLYP-D3(BJ)": 10.37, "CCSD(T)": 10.19}, {"member": "e⁻ + FeCl2(CO)2 → FeCl2(CO)⁺ + CO + 2 e⁻ (X = Cl)", "ωB97M-V": 10.15, "PBE0-D3(BJ)": 10.01, "r²SCAN-D4": 9.9, "B2GP-PLYP-D3(BJ)": 10.07, "CCSD(T)": 9.95}, {"member": "e⁻ + FeBr2(CO)2 → FeBr2(CO)⁺ + CO + 2 e⁻ (X = Br)", "ωB97M-V": 9.94, "PBE0-D3(BJ)": 9.78, "r²SCAN-D4": 9.67, "B2GP-PLYP-D3(BJ)": 9.78, "CCSD(T)": 9.72}, {"member": "e⁻ + FeI2(CO)2 → FeI2(CO)⁺ (rearranged) + CO + 2 e⁻ (X = I)", "note": "FeI2(CO)⁺ has 1 new I–I contact at a bonding distance (3.16 Å). So this value isn't comparable with an intact ion's. The methods disagree on the spin of FeI2(CO)2: the triplet is lower in r²SCAN-D4, by up to 0.05 eV. The relaxed FeI2(CO)2 is taken as the quintet in every method. In ωB97M-V, FeI2(CO)⁺ is a mixture of spins (⟨S²⟩ is 4.52, against 3.75 for a pure quartet), and no energy is corrected for that.", "ωB97M-V": 9.5, "PBE0-D3(BJ)": 9.52, "r²SCAN-D4": 9.71, "B2GP-PLYP-D3(BJ)": 9.51, "CCSD(T)": 9.61}], "agreement": {"margin": 0.05, "all methods": {"on_each_member's_sign": {"agree": 5, "disagree": 0}, "on_each_pair's_order": {"agree": 9, "disagree": 0, "too_close_to_tell": 1}}, "PBE0-D3(BJ) against ωB97M-V": {"on_each_member's_sign": {"agree": 5, "disagree": 0}, "on_each_pair's_order": {"agree": 10, "disagree": 0}, "mean_difference": -0.008, "mean_absolute_difference_as_percent_of_the_mean_size": 1.6, "mean_absolute_difference_in_changes_between_members_as_percent_of_their_mean_size": 18.5}, "r²SCAN-D4 against ωB97M-V": {"on_each_member's_sign": {"agree": 5, "disagree": 0}, "on_each_pair's_order": {"agree": 9, "disagree": 0, "too_close_to_tell": 1}, "mean_difference": 0.098, "mean_absolute_difference_as_percent_of_the_mean_size": 3.8, "mean_absolute_difference_in_changes_between_members_as_percent_of_their_mean_size": 47.0}, "B2GP-PLYP-D3(BJ) against ωB97M-V": {"on_each_member's_sign": {"agree": 5, "disagree": 0}, "on_each_pair's_order": {"agree": 10, "disagree": 0}, "mean_difference": -0.028, "mean_absolute_difference_as_percent_of_the_mean_size": 0.9, "mean_absolute_difference_in_changes_between_members_as_percent_of_their_mean_size": 10.9}, "CCSD(T) against ωB97M-V": {"on_each_member's_sign": {"agree": 5, "disagree": 0}, "on_each_pair's_order": {"agree": 10, "disagree": 0}, "mean_difference": -0.03, "mean_absolute_difference_as_percent_of_the_mean_size": 2.4, "mean_absolute_difference_in_changes_between_members_as_percent_of_their_mean_size": 24.8}}}, {"quantity": "the threshold at 0 K of dissociative attachment, with the electron on what remains, in eV", "methods_and_checks": ["A threshold is the least energy that an electron has to bring for the parts at rest, with no barrier or resonance calculated, and a negative one means that the step gives out energy. Single points in PySCF, in a triple-zeta basis with diffuse functions (quadruple zeta for CCSD(T)), on ωB97X-D3(BJ) structures, with a shared spin–orbit shift and, unless the value is vertical, zero-point energy. A member may never have been made. Each ion has the lowest form that any start reached. Other isomers weren't searched for, and may lie lower. Thresholds of attachment aren't checked against measurements."], "members": [{"member": "e⁻ + FeH2(CO)2 → FeH2(CO)⁻ + CO (X = H)", "note": "In the reference determinant of CCSD(T), FeH2(CO)⁻ is a mixture of spins (⟨S²⟩ is 4.19, against 3.75 for a pure quartet), which makes CCSD(T) and B2GP-PLYP-D3(BJ) less sure.", "ωB97M-V": -0.44, "PBE0-D3(BJ)": -0.26, "r²SCAN-D4": -0.06, "B2GP-PLYP-D3(BJ)": 0.28, "CCSD(T)": -0.37}, {"member": "e⁻ + FeF2(CO)2 → FeF2(CO)⁻ + CO (X = F)", "note": "In ωB97M-V, FeF2(CO)⁻ is a mixture of spins (⟨S²⟩ is 4.11, against 3.75 for a pure quartet), and no energy is corrected for that.", "ωB97M-V": -1.05, "PBE0-D3(BJ)": -1.22, "r²SCAN-D4": -1.44, "B2GP-PLYP-D3(BJ)": -0.82, "CCSD(T)": -1.14}, {"member": "e⁻ + FeCl2(CO)2 → FeCl2(CO)⁻ + CO (X = Cl)", "note": "In the reference determinant of CCSD(T), FeCl2(CO)⁻ is a mixture of spins (⟨S²⟩ is 4.19, against 3.75 for a pure quartet), which makes CCSD(T) and B2GP-PLYP-D3(BJ) less sure.", "ωB97M-V": -1.76, "PBE0-D3(BJ)": -1.84, "r²SCAN-D4": -2.01, "B2GP-PLYP-D3(BJ)": -1.45, "CCSD(T)": -1.81}, {"member": "e⁻ + FeBr2(CO)2 → FeBr2(CO)⁻ + CO (X = Br)", "note": "In the reference determinant of CCSD(T), FeBr2(CO)⁻ is a mixture of spins (⟨S²⟩ is 4.11, against 3.75 for a pure quartet), which makes CCSD(T) and B2GP-PLYP-D3(BJ) less sure.", "ωB97M-V": -1.94, "PBE0-D3(BJ)": -1.97, "r²SCAN-D4": -2.09, "B2GP-PLYP-D3(BJ)": -2.17, "CCSD(T)": -1.99}, {"member": "e⁻ + FeI2(CO)2 → FeI2(CO)⁻ + CO (X = I)", "note": "The methods disagree on the spin of FeI2(CO)2: the triplet is lower in r²SCAN-D4, by up to 0.05 eV. The relaxed FeI2(CO)2 is taken as the quintet in every method. In the reference determinant of B2GP-PLYP-D3(BJ), FeI2(CO)⁻ is a mixture of spins (⟨S²⟩ is 4.12, against 3.75 for a pure quartet), which makes B2GP-PLYP-D3(BJ) less sure.", "ωB97M-V": -2.2, "PBE0-D3(BJ)": -2.14, "r²SCAN-D4": -2.2, "B2GP-PLYP-D3(BJ)": -2.43, "CCSD(T)": -2.2}], "agreement": {"margin": 0.05, "all methods": {"on_each_member's_sign": {"agree": 4, "disagree": 1}, "on_each_pair's_order": {"agree": 10, "disagree": 0}}, "PBE0-D3(BJ) against ωB97M-V": {"on_each_member's_sign": {"agree": 5, "disagree": 0}, "on_each_pair's_order": {"agree": 10, "disagree": 0}, "mean_difference": -0.008, "mean_absolute_difference_as_percent_of_the_mean_size": 7.0, "mean_absolute_difference_in_changes_between_members_as_percent_of_their_mean_size": 19.0}, "r²SCAN-D4 against ωB97M-V": {"on_each_member's_sign": {"agree": 5, "disagree": 0}, "on_each_pair's_order": {"agree": 10, "disagree": 0}, "mean_difference": -0.082, "mean_absolute_difference_as_percent_of_the_mean_size": 15.8, "mean_absolute_difference_in_changes_between_members_as_percent_of_their_mean_size": 40.6}, "B2GP-PLYP-D3(BJ) against ωB97M-V": {"on_each_member's_sign": {"agree": 4, "disagree": 1}, "on_each_pair's_order": {"agree": 10, "disagree": 0}, "mean_difference": 0.16, "mean_absolute_difference_as_percent_of_the_mean_size": 23.3, "mean_absolute_difference_in_changes_between_members_as_percent_of_their_mean_size": 55.3}, "CCSD(T) against ωB97M-V": {"on_each_member's_sign": {"agree": 5, "disagree": 0}, "on_each_pair's_order": {"agree": 10, "disagree": 0}, "mean_difference": -0.024, "mean_absolute_difference_as_percent_of_the_mean_size": 3.5, "mean_absolute_difference_in_changes_between_members_as_percent_of_their_mean_size": 8.4}}}]}